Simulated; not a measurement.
{"material": "PdGe on AlGaSb₂(110)", "family": "semiconductors under one contact", "design": {"semiconductor": "AlGaSb2", "face": "(110)", "contact": "PdGe"}, "name": "PdGe on AlGaSb₂(110)", "semiconductor": "AlGaSb2", "semiconductor_face": "(110)", "contact": "PdGe", "contact_structure": "MnP type", "contact_space_group": "Pnma", "spin": "none, so any magnetic order is left out", "terminating_element": null, "segregated_element": null, "method": "Periodic cells of alternating semiconductor and contact, each with two interfaces and its own orientation of the contact, which takes the strain. The learned potential PET-MAD chose each cell's endings and arrangement. Our DFT code then relaxed all but the semiconductor's middle in r²SCAN (PAW, 480 eV). A barrier joins r²SCAN's Fermi level to the bulk's HSE06 band edges through the electrostatic potential in that middle, with spin–orbit coupling in the valence edge. It and the interface energy are means of the cell's two interfaces. The interface energy is against the bulk semiconductor and the strained contact, whose strain energy is the learned potential's, at the chemical potentials given, which are in the middle of any range that is left free, and against the pure element for any added atoms. That with no reservoir has each cell at the potentials that favour it least, of those that the two crystals allow with the difference between the two mixed elements held as given. A relaxation has settled once its forces are under 0.12 eV/Å and the next step promises under 0.03 eV, or once they are under 0.35 eV/Å and two steps have gained under 0.03 eV.", "check_against_measurements": {"summary": "The calculated electron barriers were compared with 84 published values, for cleanly laid metals and a few silicides on 16 semiconductors, and their difference between two semiconductors under one contact was 0.42 eV off (root mean square), or 0.38 eV without two partly finished cases. Diamond, SiC, GaN and ZnO were then set aside, as their barriers had been 0.6 to 1.2 eV off in separate checks of changing the contact, and on the other eleven it was 0.30 eV off, against 0.58 eV for predicting none, with barriers that were 0.16 eV too low on average, and nearly 0.4 eV on ZnS, ZnTe and CdTe. The difference between two contacts on one III–V crystal was worse than predicting none, and so was that between two nitrides or other such compounds on Si or Ge. On Ge, counting a later comparison, six of the seven contacts that were calculated under 0.35 eV measure 0.49 to 0.60. The ordered alloys, InAs, GaSb, AlSb, AlP, BP, BAs, BeTe, CdSe, the polar faces of CdS, compound contacts on any of these but Si and Ge, hole barriers, interface energies and the effect of changing the face are unchecked.", "properties": {"electron barrier": {"bar": "missed, with an error in a change of 0.42 eV, against a bar of 0.40 and 1.50 for predicting no change, once two partly finished cases are counted", "least_change_taken_as_resolved": "0.45 eV"}}, "failed": {"a barrier's change between two contacts on one III–V crystal": "an error in a change of 0.22 eV, against a bar of 0.40 and 0.17 for predicting no change", "a barrier's change between two nitrides or other such compounds on Si or Ge": "an error in a change of 0.36 eV, against a bar of 0.40 and 0.26 for predicting no change"}}, "notes": ["every interface is clean and at 0 K; the search lets the outer 3 to 4 Å of each crystal mix, which for a reactive metal can take up most or all of the contact, as that may be only 11 Å thick", "the search is short and can miss the lowest arrangement, and the barriers have no image lowering or band bending", "the k-mesh is shifted to leave out the zone's centre, so states at a band's very edge aren't sampled; a negative barrier means that the Fermi level lies in the band, and its size is rough", "VASP supplied the band edges' small steps from the k-mesh to the true extrema, and the spin–orbit shift", "the two mixed elements' chemical potentials differ as the energies of formation of AlSb and GaSb do, or as nearly as the contact allows", "AlGaSb₂ is an ordered crystal, which stands for the alloy with equal parts", "a parent compound's calculated gap is 0.2 to 0.4 eV too narrow, so this crystal's is probably narrower than the real alloy's"], "caution": "Some of these results are doubtful; see the notes after them.", "electron_barrier_eV": 0.54, "hole_barrier_eV": 0.31, "hse06_band_gap_eV": 0.85, "interface_energy_J_per_m2": 0.48, "interface_energy_with_no_reservoir_J_per_m2": 0.84, "values_are": "means over the cells", "cells_without_a_result": 0, "barrier_standard_error_eV": 0.07, "barrier_standard_error_is": "from the 0.14 eV by which such a contact's cells usually scatter", "chemical_potentials_against_the_elements_eV": {"Al": -0.3, "Ga": -0.23, "Sb": -0.23, "Pd": -0.42, "Ge": -0.42}, "cells": [{"contact_face": "(100)", "contact_strains_percent": [-2.0, -2.1], "area_angstrom2": 107.2, "formula": "Al29Ga24Ge50Pd63Sb52", "electron_barrier_eV": 0.53, "hole_barrier_eV": 0.32, "interface_energy_J_per_m2": 0.39, "rough_electron_barriers_at_the_semiconductors_upper_and_lower_faces_from_the_field_in_its_middle_eV": [0.41, 0.66], "k_mesh": [4, 2, 1], "largest_force_eV_per_angstrom": 0.075, "relaxation_settled": true, "thickest_mixed_layer_angstrom": 0.9, "contact_atoms": 113, "contact_atoms_over_3.6_angstrom_from_the_semiconductors": 80, "structure_from_the_learned_potential": {"lattice_angstrom": [[0.0, 6.152, 0.0], [-17.433, 0.0, 0.0], [-2.229, 3.05, 44.669]], "species": ["Pd", "Pd", "Pd", "Pd", "Pd", "Pd", "Pd", "Pd", "Pd", "Pd", "Ge", "Ge", "Ge", "Ge", "Ge", "Ge", "Ge", "Ge", "Ge", "Ge", "Pd", "Pd", "Pd", "Pd", "Pd", "Pd", "Pd", "Pd", "Pd", "Pd", "Al", "Sb", "Sb", "Al", "Al", "Pd", "Al", "Sb", "Pd", "Sb", "Ga", "Ga", "Ga", "Ga", "Sb", "Sb", "Sb", "Sb", "Sb", "Sb", "Sb", "Al", "Sb", "Al", "Al", "Al", "Ga", "Ga", "Ga", "Ga", "Sb", "Sb", "Sb", "Sb", "Sb", "Al", "Sb", "Al", "Sb", "Al", "Sb", "Al", "Ga", "Sb", "Ga", "Sb", "Ga", "Sb", "Ga", "Sb", "Sb", "Al", "Sb", "Al", "Sb", "Al", "Sb", "Al", "Ga", "Sb", "Ga", "Sb", "Ga", "Sb", "Ga", "Sb", "Sb", "Al", "Sb", "Al", "Sb", "Al", "Sb", "Al", "Ga", "Sb", "Ga", "Sb", "Ga", "Sb", "Ga", "Sb", "Al", "Al", "Sb", "Al", "Sb", "Sb", "Sb", "Al", "Ga", "Sb", "Sb", "Sb", "Ga", "Ga", "Sb", "Ga", "Sb", "Pd", "Al", "Al", "Al", "Al", "Al", "Sb", "Sb", "Sb", "Pd", "Pd", "Pd", "Pd", "Pd", "Pd", "Pd", "Pd", "Pd", "Pd", "Ge", "Ge", "Ge", "Ge", "Ge", "Ge", "Ge", "Ge", "Ge", "Ge", "Pd", "Pd", "Pd", "Pd", "Pd", "Pd", "Pd", "Pd", "Pd", "Pd", "Ge", "Ge", "Ge", "Ge", "Ge", "Ge", "Ge", "Ge", "Ge", "Ge", "Pd", "Pd", "Pd", "Pd", "Pd", "Pd", "Pd", "Pd", "Pd", "Pd", "Ge", "Ge", "Ge", "Ge", "Ge", "Ge", "Ge", "Ge", "Ge", "Ge", "Pd", "Pd", "Pd", "Pd", "Pd", "Pd", "Pd", "Pd", "Pd", "Pd", "Ge", "Ge", "Ge", "Ge", "Ge", "Ge", "Ge", "Ge", "Ge", "Ge"], "cartesian_positions_angstrom": [[-3.702, 5.95, -19.085], [-0.167, 5.943, -19.06], [-14.107, 5.956, -18.997], [-7.231, 5.968, -18.958], [-5.436, 3.624, -18.979], [-10.55, 5.975, -18.887], [-1.868, 3.613, -18.993], [-12.374, 3.633, -18.886], [-15.906, 3.595, -18.929], [-8.855, 3.593, -18.786], [-1.98, 1.251, -17.999], [-5.428, 1.234, -17.92], [-12.349, 1.25, -17.835], [-15.852, 1.187, -17.875], [-8.869, 1.232, -17.624], [-3.582, 4.354, -17.142], [-10.631, 4.323, -17.017], [-14.237, 4.337, -17.064], [-7.034, 4.385, -17.015], [-0.213, 4.333, -16.978], [-0.317, 0.564, -16.3], [-3.671, 0.48, -16.243], [-14.066, 0.474, -16.103], [-5.28, 2.91, -16.111], [-12.438, 2.936, -16.021], [-6.995, 0.567, -16.027], [-15.897, 2.812, -16.04], [-1.957, 2.846, -16.071], [-10.745, 0.532, -15.948], [-8.792, 2.942, -15.847], [-15.99, 0.645, -14.559], [-8.816, 5.359, -14.516], [-12.605, 5.176, -14.396], [-1.944, 0.56, -14.418], [-10.711, 2.495, -14.315], [-0.235, 4.769, -14.324], [-6.87, 2.482, -14.256], [-4.688, 4.907, -14.243], [-4.33, 1.465, -13.726], [-15.288, 3.706, -13.652], [-2.321, 3.517, -13.627], [-0.242, 5.865, -12.107], [-8.583, 0.049, -11.918], [-12.919, 0.07, -11.912], [-15.327, 1.341, -11.907], [-6.347, 1.529, -11.877], [-10.766, 1.627, -11.819], [-2.418, 1.456, -11.806], [-4.342, 4.864, -10.062], [-13.094, 4.584, -9.821], [-8.636, 4.614, -9.78], [-15.311, 3.054, -9.804], [-0.07, 4.552, -9.791], [-6.364, 3.18, -9.766], [-10.847, 3.165, -9.689], [-2.364, 3.161, -9.691], [-4.365, 6.058, -7.702], [-13.086, 6.142, -7.634], [-0.029, 6.158, -7.64], [-8.66, 0.037, -7.624], [-6.479, 1.561, -7.627], [-15.262, 1.527, -7.628], [-10.889, 1.518, -7.609], [-2.219, 1.517, -7.601], [-13.075, 4.62, -5.448], [-15.254, 3.076, -5.448], [-8.716, 4.62, -5.448], [-10.896, 3.076, -5.448], [-4.358, 4.62, -5.448], [-6.537, 3.076, -5.448], [0.0, 4.62, -5.448], [-2.179, 3.076, -5.448], [-13.075, 0.0, -3.269], [-15.254, 1.532, -3.269], [-8.716, 0.0, -3.269], [-10.896, 1.532, -3.269], [-4.358, 0.0, -3.269], [-6.537, 1.532, -3.269], [0.0, 0.0, -3.269], [-2.179, 1.532, -3.269], [-13.075, 4.62, -1.09], [-15.254, 3.076, -1.09], [-8.716, 4.62, -1.09], [-10.896, 3.076, -1.09], [-4.358, 4.62, -1.09], [-6.537, 3.076, -1.09], [0.0, 4.62, -1.09], [-2.179, 3.076, -1.09], [-13.075, 0.0, 1.09], [-15.254, 1.532, 1.09], [-8.716, 0.0, 1.09], [-10.896, 1.532, 1.09], [-4.358, 0.0, 1.09], [-6.537, 1.532, 1.09], [0.0, 0.0, 1.09], [-2.179, 1.532, 1.09], [-13.075, 4.62, 3.269], [-15.254, 3.076, 3.269], [-8.716, 4.62, 3.269], [-10.896, 3.076, 3.269], [-4.358, 4.62, 3.269], [-6.537, 3.076, 3.269], [0.0, 4.62, 3.269], [-2.179, 3.076, 3.269], [-13.075, 0.0, 5.448], [-15.254, 1.532, 5.448], [-8.716, 0.0, 5.448], [-10.896, 1.532, 5.448], [-4.358, 0.0, 5.448], [-6.537, 1.532, 5.448], [0.0, 0.0, 5.448], [-2.179, 1.532, 5.448], [-15.261, 3.137, 7.56], [-10.893, 3.107, 7.56], [-8.702, 4.571, 7.577], [-6.495, 3.085, 7.61], [-13.067, 4.608, 7.61], [-4.329, 4.622, 7.664], [-0.035, 4.607, 7.666], [-2.201, 3.028, 7.693], [-8.766, 6.146, 9.673], [-15.204, 1.578, 9.684], [-10.902, 1.556, 9.693], [-6.579, 1.498, 9.748], [-13.055, 6.153, 9.75], [-17.389, 6.154, 9.86], [-2.29, 1.499, 9.946], [-4.594, 5.833, 10.071], [-8.276, 4.987, 12.044], [-5.402, 4.647, 12.1], [-4.193, 2.418, 12.184], [-7.114, 2.506, 12.141], [-14.766, 2.414, 12.148], [-1.053, 2.439, 12.2], [-10.992, 2.423, 12.181], [-2.708, 5.061, 12.369], [-16.612, 5.256, 12.358], [-12.822, 5.292, 12.333], [-9.163, 2.91, 13.749], [-12.898, 2.893, 13.717], [-16.562, 2.878, 13.794], [-14.692, 0.499, 13.808], [-0.868, 0.525, 13.956], [-11.051, 0.544, 13.864], [-7.441, 0.521, 13.951], [-4.124, 0.531, 14.037], [-2.538, 2.884, 14.113], [-5.774, 2.825, 14.181], [-10.993, 4.321, 14.787], [-4.209, 4.434, 15.093], [-14.672, 4.282, 14.887], [-7.494, 4.376, 15.0], [-0.779, 4.365, 15.037], [-9.306, 1.221, 15.544], [-12.852, 1.188, 15.537], [-16.412, 1.207, 15.616], [-2.446, 1.197, 15.872], [-5.883, 1.13, 15.878], [-12.807, 3.592, 16.6], [-9.354, 3.574, 16.717], [-16.391, 3.592, 16.735], [-14.624, 5.954, 16.728], [-11.063, 5.95, 16.734], [-2.424, 3.606, 16.942], [-0.64, 5.964, 16.917], [-7.72, 5.946, 16.91], [-5.904, 3.599, 16.978], [-4.139, 5.941, 17.042], [-7.688, 2.158, 17.965], [-11.123, 2.152, 17.813], [-14.577, 2.175, 17.804], [-0.626, 2.173, 17.981], [-4.16, 2.175, 18.063], [-5.949, 5.253, 18.802], [-9.452, 5.204, 18.657], [-12.857, 5.209, 18.517], [-16.28, 5.218, 18.65], [-2.359, 5.249, 18.809], [-5.958, 2.839, 19.837], [-9.462, 2.856, 19.75], [-12.877, 2.878, 19.668], [-16.241, 2.858, 19.749], [-2.36, 2.841, 19.825], [-7.736, 0.51, 19.837], [-11.194, 0.524, 19.725], [-14.531, 0.519, 19.718], [-0.554, 0.514, 19.836], [-4.158, 0.505, 19.9], [-7.728, 4.277, 20.909], [-11.188, 4.324, 20.853], [-14.543, 4.334, 20.883], [-0.57, 4.27, 20.895], [-4.156, 4.252, 20.92], [-5.948, 1.184, 21.688], [-9.473, 1.223, 21.64], [-12.869, 1.265, 21.609], [-16.258, 1.223, 21.654], [-2.356, 1.181, 21.668], [-5.94, 3.593, 22.718], [-9.497, 3.591, 22.738], [-12.838, 3.594, 22.775], [-16.268, 3.594, 22.745], [-2.356, 3.58, 22.706], [-7.74, 5.926, 22.767], [-11.186, 5.942, 22.777], [-14.53, 5.941, 22.802], [-0.586, 5.922, 22.765], [-4.142, 5.921, 22.765], [-7.722, 2.17, 23.826], [-11.158, 2.096, 23.915], [-14.549, 2.153, 23.906], [-0.611, 2.142, 23.843], [-4.147, 2.166, 23.803], [-5.917, 5.272, 24.559], [-9.436, 5.222, 24.635], [-12.838, 5.236, 24.699], [-16.324, 5.248, 24.631], [-2.378, 5.215, 24.561]]}, "structure_relaxed_in_r2scan": {"lattice_angstrom": [[0.0, 6.152, 0.0], [-17.433, 0.0, 0.0], [-2.219, 3.029, 44.654]], "species": ["Pd", "Pd", "Pd", "Pd", "Pd", "Pd", "Pd", "Pd", "Pd", "Pd", "Ge", "Ge", "Ge", "Ge", "Ge", "Ge", "Ge", "Ge", "Ge", "Ge", "Pd", "Pd", "Pd", "Pd", "Pd", "Pd", "Pd", "Pd", "Pd", "Pd", "Al", "Sb", "Sb", "Al", "Al", "Pd", "Al", "Sb", "Pd", "Sb", "Ga", "Ga", "Ga", "Ga", "Sb", "Sb", "Sb", "Sb", "Sb", "Sb", "Sb", "Al", "Sb", "Al", "Al", "Al", "Ga", "Ga", "Ga", "Ga", "Sb", "Sb", "Sb", "Sb", "Sb", "Al", "Sb", "Al", "Sb", "Al", "Sb", "Al", "Ga", "Sb", "Ga", "Sb", "Ga", "Sb", "Ga", "Sb", "Sb", "Al", "Sb", "Al", "Sb", "Al", "Sb", "Al", "Ga", "Sb", "Ga", "Sb", "Ga", "Sb", "Ga", "Sb", "Sb", "Al", "Sb", "Al", "Sb", "Al", "Sb", "Al", "Ga", "Sb", "Ga", "Sb", "Ga", "Sb", "Ga", "Sb", "Al", "Al", "Sb", "Al", "Sb", "Sb", "Sb", "Al", "Ga", "Sb", "Sb", "Sb", "Ga", "Ga", "Sb", "Ga", "Sb", "Pd", "Al", "Al", "Al", "Al", "Al", "Sb", "Sb", "Sb", "Pd", "Pd", "Pd", "Pd", "Pd", "Pd", "Pd", "Pd", "Pd", "Pd", "Ge", "Ge", "Ge", "Ge", "Ge", "Ge", "Ge", "Ge", "Ge", "Ge", "Pd", "Pd", "Pd", "Pd", "Pd", "Pd", "Pd", "Pd", "Pd", "Pd", "Ge", "Ge", "Ge", "Ge", "Ge", "Ge", "Ge", "Ge", "Ge", "Ge", "Pd", "Pd", "Pd", "Pd", "Pd", "Pd", "Pd", "Pd", "Pd", "Pd", "Ge", "Ge", "Ge", "Ge", "Ge", "Ge", "Ge", "Ge", "Ge", "Ge", "Pd", "Pd", "Pd", "Pd", "Pd", "Pd", "Pd", "Pd", "Pd", "Pd", "Ge", "Ge", "Ge", "Ge", "Ge", "Ge", "Ge", "Ge", "Ge", "Ge"], "cartesian_positions_angstrom": [[-3.719, 5.958, -19.087], [-0.17, 5.943, -19.072], [-14.106, 5.968, -18.969], [-7.198, 5.985, -18.951], [-5.415, 3.615, -18.971], [-10.622, 5.999, -18.879], [-1.902, 3.621, -19.005], [-12.409, 3.64, -18.857], [-15.89, 3.61, -18.914], [-8.875, 3.623, -18.8], [-1.985, 1.256, -18.015], [-5.419, 1.247, -17.895], [-12.38, 1.292, -17.823], [-15.869, 1.199, -17.886], [-8.889, 1.249, -17.678], [-3.59, 4.356, -17.154], [-10.638, 4.339, -17.009], [-14.274, 4.368, -17.02], [-7.035, 4.383, -17.008], [-0.242, 4.337, -17.022], [-0.35, 0.561, -16.301], [-3.662, 0.475, -16.223], [-14.052, 0.523, -16.053], [-5.274, 2.909, -16.081], [-12.452, 2.975, -15.975], [-7.035, 0.589, -16.039], [-15.953, 2.798, -16.039], [-1.975, 2.839, -16.072], [-10.761, 0.566, -15.935], [-8.82, 2.954, -15.856], [-16.008, 0.598, -14.595], [-8.831, 5.377, -14.557], [-12.558, 5.232, -14.419], [-1.936, 0.537, -14.422], [-10.704, 2.485, -14.314], [-0.23, 4.728, -14.356], [-6.888, 2.417, -14.288], [-4.735, 4.941, -14.29], [-4.282, 1.435, -13.691], [-15.269, 3.654, -13.663], [-2.354, 3.504, -13.647], [-0.219, 5.831, -12.143], [-8.582, 0.023, -11.931], [-12.92, 0.082, -11.913], [-15.33, 1.35, -11.904], [-6.334, 1.498, -11.893], [-10.747, 1.614, -11.821], [-2.361, 1.482, -11.813], [-4.343, 4.847, -10.047], [-13.086, 4.592, -9.822], [-8.627, 4.612, -9.783], [-15.293, 3.044, -9.779], [-0.05, 4.561, -9.789], [-6.37, 3.155, -9.771], [-10.842, 3.163, -9.689], [-2.335, 3.166, -9.682], [-4.361, 6.066, -7.692], [-13.076, 6.144, -7.633], [-0.021, 6.157, -7.638], [-8.655, 0.029, -7.624], [-6.481, 1.55, -7.625], [-15.256, 1.512, -7.608], [-10.88, 1.509, -7.609], [-2.211, 1.509, -7.599], [-13.075, 4.62, -5.448], [-15.254, 3.076, -5.448], [-8.716, 4.62, -5.448], [-10.896, 3.076, -5.448], [-4.358, 4.62, -5.448], [-6.537, 3.076, -5.448], [0.0, 4.62, -5.448], [-2.179, 3.076, -5.448], [-13.075, 0.0, -3.269], [-15.254, 1.532, -3.269], [-8.716, 0.0, -3.269], [-10.896, 1.532, -3.269], [-4.358, 0.0, -3.269], [-6.537, 1.532, -3.269], [0.0, 0.0, -3.269], [-2.179, 1.532, -3.269], [-13.075, 4.62, -1.09], [-15.254, 3.076, -1.09], [-8.716, 4.62, -1.09], [-10.896, 3.076, -1.09], [-4.358, 4.62, -1.09], [-6.537, 3.076, -1.09], [0.0, 4.62, -1.09], [-2.179, 3.076, -1.09], [-13.075, 0.0, 1.09], [-15.254, 1.532, 1.09], [-8.716, 0.0, 1.09], [-10.896, 1.532, 1.09], [-4.358, 0.0, 1.09], [-6.537, 1.532, 1.09], [0.0, 0.0, 1.09], [-2.179, 1.532, 1.09], [-13.075, 4.62, 3.269], [-15.254, 3.076, 3.269], [-8.716, 4.62, 3.269], [-10.896, 3.076, 3.269], [-4.358, 4.62, 3.269], [-6.537, 3.076, 3.269], [0.0, 4.62, 3.269], [-2.179, 3.076, 3.269], [-13.075, 0.0, 5.448], [-15.254, 1.532, 5.448], [-8.716, 0.0, 5.448], [-10.896, 1.532, 5.448], [-4.358, 0.0, 5.448], [-6.537, 1.532, 5.448], [0.0, 0.0, 5.448], [-2.179, 1.532, 5.448], [-15.266, 3.133, 7.569], [-10.907, 3.099, 7.562], [-8.727, 4.574, 7.559], [-6.521, 3.091, 7.603], [-13.074, 4.614, 7.607], [-4.347, 4.631, 7.667], [-0.035, 4.616, 7.672], [-2.207, 3.023, 7.709], [-8.813, 6.106, 9.676], [-15.204, 1.574, 9.704], [-10.924, 1.537, 9.696], [-6.676, 1.492, 9.709], [-13.075, 6.131, 9.764], [-17.393, 6.152, 9.873], [-2.294, 1.463, 9.96], [-4.698, 5.836, 10.07], [-8.186, 4.967, 12.025], [-5.366, 4.643, 12.123], [-4.143, 2.446, 12.275], [-7.079, 2.468, 12.132], [-14.756, 2.42, 12.172], [-1.098, 2.428, 12.217], [-10.957, 2.358, 12.198], [-2.659, 5.06, 12.404], [-16.578, 5.284, 12.402], [-12.803, 5.314, 12.366], [-9.144, 2.918, 13.724], [-12.868, 2.921, 13.691], [-16.567, 2.903, 13.757], [-14.665, 0.519, 13.801], [-0.837, 0.535, 13.953], [-11.03, 0.548, 13.877], [-7.492, 0.537, 13.923], [-4.097, 0.538, 14.021], [-2.501, 2.885, 14.171], [-5.791, 2.815, 14.187], [-10.976, 4.31, 14.799], [-4.218, 4.43, 15.069], [-14.675, 4.29, 14.866], [-7.487, 4.388, 14.993], [-0.758, 4.379, 15.049], [-9.302, 1.231, 15.577], [-12.858, 1.214, 15.543], [-16.395, 1.24, 15.617], [-2.44, 1.167, 15.894], [-5.884, 1.104, 15.841], [-12.833, 3.585, 16.609], [-9.35, 3.576, 16.713], [-16.35, 3.587, 16.738], [-14.625, 5.967, 16.728], [-11.1, 5.956, 16.717], [-2.399, 3.594, 16.952], [-0.596, 5.973, 16.922], [-7.69, 5.944, 16.916], [-5.912, 3.572, 16.98], [-4.165, 5.92, 17.039], [-7.694, 2.16, 17.979], [-11.129, 2.164, 17.833], [-14.563, 2.179, 17.854], [-0.604, 2.191, 17.993], [-4.149, 2.162, 18.042], [-5.944, 5.262, 18.781], [-9.465, 5.218, 18.623], [-12.851, 5.234, 18.508], [-16.266, 5.238, 18.644], [-2.346, 5.255, 18.77], [-5.925, 2.853, 19.809], [-9.484, 2.874, 19.755], [-12.85, 2.902, 19.7], [-16.262, 2.884, 19.762], [-2.37, 2.855, 19.821], [-7.746, 0.507, 19.836], [-11.19, 0.524, 19.763], [-14.517, 0.524, 19.762], [-0.574, 0.514, 19.834], [-4.132, 0.496, 19.886], [-7.721, 4.27, 20.893], [-11.176, 4.344, 20.876], [-14.547, 4.334, 20.879], [-0.586, 4.282, 20.898], [-4.149, 4.253, 20.93], [-5.941, 1.192, 21.635], [-9.457, 1.23, 21.637], [-12.861, 1.268, 21.627], [-16.267, 1.228, 21.625], [-2.359, 1.18, 21.665], [-5.959, 3.577, 22.695], [-9.468, 3.599, 22.715], [-12.862, 3.606, 22.738], [-16.263, 3.59, 22.712], [-2.349, 3.579, 22.7], [-7.698, 5.942, 22.753], [-11.169, 5.963, 22.786], [-14.558, 5.964, 22.781], [-0.572, 5.939, 22.753], [-4.175, 5.934, 22.749], [-7.724, 2.163, 23.833], [-11.161, 2.144, 23.932], [-14.562, 2.162, 23.916], [-0.59, 2.146, 23.853], [-4.149, 2.175, 23.794], [-5.911, 5.24, 24.541], [-9.422, 5.233, 24.61], [-12.855, 5.256, 24.658], [-16.326, 5.234, 24.614], [-2.371, 5.229, 24.538]]}}, {"contact_face": "(001)", "contact_strains_percent": [6.5, -2.0], "area_angstrom2": 107.2, "formula": "Al30Ga24Ge50Pd61Sb52", "electron_barrier_eV": 0.54, "hole_barrier_eV": 0.3, "interface_energy_J_per_m2": 0.47, "k_mesh": [4, 2, 1], "largest_force_eV_per_angstrom": 0.049, "relaxation_settled": true, "thickest_mixed_layer_angstrom": 0.6, "contact_atoms": 111, "contact_atoms_over_3.6_angstrom_from_the_semiconductors": 77, "structure_from_the_learned_potential": {"lattice_angstrom": [[0.0, 6.152, 0.0], [-17.433, 0.0, 0.0], [-0.1, 0.243, 45.247]], "species": ["Pd", "Pd", "Pd", "Pd", "Pd", "Ge", "Ge", "Ge", "Ge", "Ge", "Ge", "Ge", "Ge", "Ge", "Ge", "Pd", "Pd", "Pd", "Pd", "Pd", "Pd", "Pd", "Pd", "Pd", "Pd", "Al", "Al", "Al", "Al", "Al", "Pd", "Sb", "Sb", "Sb", "Sb", "Sb", "Sb", "Sb", "Sb", "Ga", "Ga", "Ga", "Ga", "Al", "Al", "Al", "Sb", "Al", "Sb", "Sb", "Sb", "Sb", "Sb", "Sb", "Sb", "Ga", "Ga", "Ga", "Ga", "Sb", "Al", "Sb", "Al", "Sb", "Al", "Sb", "Al", "Ga", "Sb", "Ga", "Sb", "Ga", "Sb", "Ga", "Sb", "Sb", "Al", "Sb", "Al", "Sb", "Al", "Sb", "Al", "Ga", "Sb", "Ga", "Sb", "Ga", "Sb", "Ga", "Sb", "Sb", "Al", "Sb", "Al", "Sb", "Al", "Sb", "Al", "Ga", "Sb", "Ga", "Sb", "Ga", "Sb", "Ga", "Sb", "Sb", "Sb", "Al", "Al", "Al", "Al", "Sb", "Sb", "Ga", "Ga", "Sb", "Sb", "Sb", "Sb", "Ga", "Ga", "Al", "Sb", "Sb", "Sb", "Sb", "Al", "Al", "Al", "Al", "Pd", "Pd", "Pd", "Pd", "Pd", "Pd", "Pd", "Pd", "Pd", "Pd", "Ge", "Ge", "Ge", "Ge", "Ge", "Ge", "Ge", "Ge", "Ge", "Ge", "Pd", "Pd", "Pd", "Pd", "Pd", "Pd", "Pd", "Pd", "Pd", "Pd", "Ge", "Ge", "Ge", "Ge", "Ge", "Ge", "Ge", "Ge", "Ge", "Ge", "Pd", "Pd", "Pd", "Pd", "Pd", "Pd", "Pd", "Pd", "Pd", "Pd", "Ge", "Ge", "Ge", "Ge", "Ge", "Ge", "Ge", "Ge", "Ge", "Ge", "Pd", "Pd", "Pd", "Pd", "Pd", "Pd", "Pd", "Pd", "Pd", "Pd", "Ge", "Ge", "Ge", "Ge", "Ge", "Ge", "Ge", "Ge", "Ge", "Ge", "Pd", "Pd", "Pd", "Pd", "Pd"], "cartesian_positions_angstrom": [[-3.826, 3.182, -18.872], [-0.303, 3.238, -18.801], [-14.312, 3.256, -18.658], [-10.79, 3.294, -18.609], [-7.341, 3.287, -18.646], [-12.558, 1.406, -17.972], [-5.562, 1.344, -18.054], [-16.036, 1.388, -17.959], [-9.05, 1.418, -17.908], [-2.098, 1.264, -18.061], [-3.835, 5.093, -17.302], [-0.408, 5.185, -17.186], [-14.424, 5.02, -16.93], [-10.848, 5.208, -16.922], [-7.176, 5.128, -16.955], [-2.072, 3.198, -16.54], [-5.307, 3.141, -16.396], [-16.265, 3.211, -16.26], [-12.505, 3.217, -16.21], [-9.176, 3.187, -16.118], [-12.815, 0.321, -15.706], [-8.957, 0.263, -15.654], [-16.115, 0.241, -15.669], [-5.273, 0.305, -15.714], [-2.27, 6.021, -15.628], [-0.627, 1.786, -15.035], [-7.125, 1.97, -14.912], [-14.436, 2.108, -14.857], [-10.852, 1.753, -14.815], [-3.546, 1.995, -14.863], [-6.997, 4.475, -14.57], [-0.309, 4.631, -14.215], [-4.313, 4.598, -14.009], [-12.568, 4.607, -13.861], [-9.585, 4.596, -13.778], [-2.19, 1.654, -12.228], [-15.165, 1.624, -12.186], [-6.599, 1.598, -12.154], [-10.881, 1.619, -12.032], [-17.394, 0.09, -11.992], [-4.384, 0.084, -11.845], [-8.74, 0.045, -11.736], [-13.048, 0.084, -11.738], [-2.166, 3.102, -9.933], [-15.25, 3.079, -9.9], [-6.543, 3.063, -9.883], [0.015, 4.643, -9.841], [-10.892, 3.119, -9.813], [-4.362, 4.608, -9.757], [-13.083, 4.606, -9.683], [-8.697, 4.6, -9.66], [-2.166, 1.575, -7.694], [-15.276, 1.568, -7.67], [-6.514, 1.56, -7.657], [-10.896, 1.551, -7.643], [-0.007, 6.155, -7.634], [-4.338, 6.173, -7.605], [-13.094, 0.047, -7.571], [-8.699, 0.049, -7.563], [-13.075, 4.62, -5.448], [-15.254, 3.076, -5.448], [-8.716, 4.62, -5.448], [-10.896, 3.076, -5.448], [-4.358, 4.62, -5.448], [-6.537, 3.076, -5.448], [0.0, 4.62, -5.448], [-2.179, 3.076, -5.448], [-13.075, 0.0, -3.269], [-15.254, 1.532, -3.269], [-8.716, 0.0, -3.269], [-10.896, 1.532, -3.269], [-4.358, 0.0, -3.269], [-6.537, 1.532, -3.269], [0.0, 0.0, -3.269], [-2.179, 1.532, -3.269], [-13.075, 4.62, -1.09], [-15.254, 3.076, -1.09], [-8.716, 4.62, -1.09], [-10.896, 3.076, -1.09], [-4.358, 4.62, -1.09], [-6.537, 3.076, -1.09], [0.0, 4.62, -1.09], [-2.179, 3.076, -1.09], [-13.075, 0.0, 1.09], [-15.254, 1.532, 1.09], [-8.716, 0.0, 1.09], [-10.896, 1.532, 1.09], [-4.358, 0.0, 1.09], [-6.537, 1.532, 1.09], [0.0, 0.0, 1.09], [-2.179, 1.532, 1.09], [-13.075, 4.62, 3.269], [-15.254, 3.076, 3.269], [-8.716, 4.62, 3.269], [-10.896, 3.076, 3.269], [-4.358, 4.62, 3.269], [-6.537, 3.076, 3.269], [0.0, 4.62, 3.269], [-2.179, 3.076, 3.269], [-13.075, 0.0, 5.448], [-15.254, 1.532, 5.448], [-8.716, 0.0, 5.448], [-10.896, 1.532, 5.448], [-4.358, 0.0, 5.448], [-6.537, 1.532, 5.448], [0.0, 0.0, 5.448], [-2.179, 1.532, 5.448], [-4.364, 4.554, 7.576], [-0.003, 4.554, 7.577], [-10.9, 3.136, 7.583], [-6.567, 3.08, 7.621], [-15.233, 3.081, 7.621], [-2.184, 3.037, 7.645], [-8.706, 4.645, 7.654], [-13.092, 4.645, 7.655], [-4.43, 6.137, 9.669], [-17.371, 6.14, 9.668], [-10.896, 1.497, 9.685], [-2.184, 1.447, 9.805], [-6.52, 1.615, 9.858], [-15.275, 1.612, 9.856], [-8.678, 6.139, 9.892], [-13.115, 6.139, 9.892], [-10.892, 2.819, 11.938], [-16.602, 4.99, 12.041], [-5.2, 4.99, 12.046], [-12.753, 4.891, 12.293], [-9.036, 4.899, 12.297], [-2.182, 2.14, 12.4], [-5.726, 2.32, 12.393], [-16.068, 2.323, 12.387], [-2.178, 5.205, 13.143], [-10.898, 0.493, 13.431], [-7.106, 0.404, 13.495], [-14.682, 0.409, 13.485], [-0.318, 0.659, 13.562], [-4.044, 0.653, 13.567], [-0.637, 3.444, 13.999], [-3.728, 3.447, 13.998], [-14.387, 3.397, 14.108], [-7.404, 3.399, 14.122], [-10.897, 3.283, 14.321], [-9.053, 1.58, 14.752], [-12.742, 1.581, 14.749], [-2.182, 1.566, 15.07], [-16.079, 1.713, 15.074], [-5.715, 1.71, 15.083], [-0.444, 5.384, 15.842], [-3.924, 5.384, 15.843], [-14.362, 5.356, 15.752], [-7.435, 5.358, 15.769], [-10.902, 5.378, 15.735], [-2.188, 3.578, 16.568], [-16.115, 3.644, 16.564], [-5.678, 3.641, 16.575], [-12.686, 3.479, 16.523], [-9.118, 3.476, 16.526], [-12.64, 0.43, 17.173], [-16.062, 0.419, 17.281], [-2.186, 0.422, 17.344], [-5.724, 0.417, 17.292], [-9.172, 0.429, 17.177], [-14.373, 2.338, 17.994], [-0.422, 2.359, 17.999], [-3.942, 2.36, 18.015], [-7.429, 2.336, 17.992], [-10.904, 2.344, 17.931], [-12.617, 4.675, 18.857], [-16.077, 4.679, 18.955], [-2.179, 4.661, 18.97], [-5.712, 4.676, 18.968], [-9.194, 4.677, 18.86], [-14.316, 0.42, 19.632], [-0.392, 0.436, 19.632], [-3.968, 0.437, 19.647], [-7.487, 0.418, 19.626], [-10.913, 0.433, 19.595], [-14.314, 3.509, 20.36], [-0.389, 3.506, 20.359], [-3.956, 3.518, 20.375], [-7.49, 3.504, 20.354], [-10.908, 3.508, 20.342], [-12.611, 1.595, 21.105], [-16.076, 1.591, 21.061], [-2.176, 1.58, 21.036], [-5.729, 1.587, 21.059], [-9.203, 1.592, 21.091], [-14.331, 5.433, 22.011], [-0.396, 5.421, 21.99], [-3.956, 5.435, 22.023], [-7.484, 5.424, 21.995], [-10.911, 5.431, 21.998], [-12.623, 3.512, 22.767], [-16.058, 3.508, 22.707], [-2.165, 3.5, 22.661], [-5.748, 3.501, 22.697], [-9.2, 3.514, 22.752], [-12.614, 0.432, 23.494], [-16.089, 0.437, 23.424], [-2.144, 0.428, 23.406], [-5.755, 0.425, 23.424], [-9.192, 0.435, 23.468], [-14.362, 2.334, 24.202], [-0.412, 2.358, 24.096], [-3.943, 2.333, 24.04], [-7.459, 2.355, 24.192], [-10.905, 2.366, 24.244], [-12.635, 4.686, 25.173], [-16.094, 4.668, 25.066], [-2.155, 4.653, 25.014], [-5.729, 4.656, 25.062], [-9.18, 4.679, 25.146], [-14.417, 0.418, 25.858], [-0.372, 0.453, 25.753], [-3.961, 0.422, 25.693], [-7.467, 0.446, 25.833], [-10.868, 0.46, 25.885]]}, "structure_relaxed_in_r2scan": {"lattice_angstrom": [[0.0, 6.152, 0.0], [-17.433, 0.0, 0.0], [-0.108, 0.212, 45.202]], "species": ["Pd", "Pd", "Pd", "Pd", "Pd", "Ge", "Ge", "Ge", "Ge", "Ge", "Ge", "Ge", "Ge", "Ge", "Ge", "Pd", "Pd", "Pd", "Pd", "Pd", "Pd", "Pd", "Pd", "Pd", "Pd", "Al", "Al", "Al", "Al", "Al", "Pd", "Sb", "Sb", "Sb", "Sb", "Sb", "Sb", "Sb", "Sb", "Ga", "Ga", "Ga", "Ga", "Al", "Al", "Al", "Sb", "Al", "Sb", "Sb", "Sb", "Sb", "Sb", "Sb", "Sb", "Ga", "Ga", "Ga", "Ga", "Sb", "Al", "Sb", "Al", "Sb", "Al", "Sb", "Al", "Ga", "Sb", "Ga", "Sb", "Ga", "Sb", "Ga", "Sb", "Sb", "Al", "Sb", "Al", "Sb", "Al", "Sb", "Al", "Ga", "Sb", "Ga", "Sb", "Ga", "Sb", "Ga", "Sb", "Sb", "Al", "Sb", "Al", "Sb", "Al", "Sb", "Al", "Ga", "Sb", "Ga", "Sb", "Ga", "Sb", "Ga", "Sb", "Sb", "Sb", "Al", "Al", "Al", "Al", "Sb", "Sb", "Ga", "Ga", "Sb", "Sb", "Sb", "Sb", "Ga", "Ga", "Al", "Sb", "Sb", "Sb", "Sb", "Al", "Al", "Al", "Al", "Pd", "Pd", "Pd", "Pd", "Pd", "Pd", "Pd", "Pd", "Pd", "Pd", "Ge", "Ge", "Ge", "Ge", "Ge", "Ge", "Ge", "Ge", "Ge", "Ge", "Pd", "Pd", "Pd", "Pd", "Pd", "Pd", "Pd", "Pd", "Pd", "Pd", "Ge", "Ge", "Ge", "Ge", "Ge", "Ge", "Ge", "Ge", "Ge", "Ge", "Pd", "Pd", "Pd", "Pd", "Pd", "Pd", "Pd", "Pd", "Pd", "Pd", "Ge", "Ge", "Ge", "Ge", "Ge", "Ge", "Ge", "Ge", "Ge", "Ge", "Pd", "Pd", "Pd", "Pd", "Pd", "Pd", "Pd", "Pd", "Pd", "Pd", "Ge", "Ge", "Ge", "Ge", "Ge", "Ge", "Ge", "Ge", "Ge", "Ge", "Pd", "Pd", "Pd", "Pd", "Pd"], "cartesian_positions_angstrom": [[-3.835, 3.223, -18.87], [-0.327, 3.235, -18.792], [-14.257, 3.264, -18.674], [-10.81, 3.286, -18.626], [-7.309, 3.302, -18.672], [-12.531, 1.41, -17.995], [-5.564, 1.38, -18.034], [-16.01, 1.44, -17.99], [-9.026, 1.482, -17.934], [-2.097, 1.325, -18.05], [-3.894, 5.15, -17.316], [-0.403, 5.195, -17.218], [-14.332, 5.082, -17.027], [-10.822, 5.218, -17.008], [-7.13, 5.181, -17.044], [-2.124, 3.249, -16.513], [-5.251, 3.178, -16.361], [-16.159, 3.27, -16.274], [-12.502, 3.226, -16.177], [-9.197, 3.239, -16.122], [-12.751, 0.345, -15.73], [-8.943, 0.33, -15.701], [-16.074, 0.228, -15.729], [-5.256, 0.398, -15.689], [-2.258, 6.03, -15.644], [-0.559, 1.788, -15.279], [-7.098, 2.011, -14.915], [-14.416, 2.05, -14.884], [-10.832, 1.767, -14.815], [-3.509, 2.013, -14.802], [-7.032, 4.528, -14.665], [-0.301, 4.622, -14.285], [-4.353, 4.654, -14.032], [-12.485, 4.665, -13.878], [-9.563, 4.693, -13.809], [-2.263, 1.573, -12.204], [-15.178, 1.589, -12.199], [-6.618, 1.562, -12.132], [-10.907, 1.617, -12.014], [-17.429, 0.057, -12.037], [-4.438, 0.042, -11.792], [-8.761, 0.065, -11.706], [-13.06, 0.076, -11.722], [-2.187, 3.061, -9.928], [-15.272, 3.057, -9.907], [-6.566, 3.035, -9.868], [-0.007, 4.632, -9.861], [-10.91, 3.103, -9.791], [-4.384, 4.573, -9.733], [-13.104, 4.595, -9.682], [-8.717, 4.593, -9.66], [-2.17, 1.55, -7.681], [-15.285, 1.55, -7.669], [-6.528, 1.536, -7.643], [-10.906, 1.528, -7.629], [-0.011, 6.136, -7.642], [-4.347, 6.161, -7.602], [-13.106, 0.032, -7.573], [-8.709, 0.032, -7.562], [-13.075, 4.62, -5.448], [-15.254, 3.076, -5.448], [-8.716, 4.62, -5.448], [-10.896, 3.076, -5.448], [-4.358, 4.62, -5.448], [-6.537, 3.076, -5.448], [0.0, 4.62, -5.448], [-2.179, 3.076, -5.448], [-13.075, 0.0, -3.269], [-15.254, 1.532, -3.269], [-8.716, 0.0, -3.269], [-10.896, 1.532, -3.269], [-4.358, 0.0, -3.269], [-6.537, 1.532, -3.269], [0.0, 0.0, -3.269], [-2.179, 1.532, -3.269], [-13.075, 4.62, -1.09], [-15.254, 3.076, -1.09], [-8.716, 4.62, -1.09], [-10.896, 3.076, -1.09], [-4.358, 4.62, -1.09], [-6.537, 3.076, -1.09], [0.0, 4.62, -1.09], [-2.179, 3.076, -1.09], [-13.075, 0.0, 1.09], [-15.254, 1.532, 1.09], [-8.716, 0.0, 1.09], [-10.896, 1.532, 1.09], [-4.358, 0.0, 1.09], [-6.537, 1.532, 1.09], [0.0, 0.0, 1.09], [-2.179, 1.532, 1.09], [-13.075, 4.62, 3.269], [-15.254, 3.076, 3.269], [-8.716, 4.62, 3.269], [-10.896, 3.076, 3.269], [-4.358, 4.62, 3.269], [-6.537, 3.076, 3.269], [0.0, 4.62, 3.269], [-2.179, 3.076, 3.269], [-13.075, 0.0, 5.448], [-15.254, 1.532, 5.448], [-8.716, 0.0, 5.448], [-10.896, 1.532, 5.448], [-4.358, 0.0, 5.448], [-6.537, 1.532, 5.448], [0.0, 0.0, 5.448], [-2.179, 1.532, 5.448], [-4.36, 4.57, 7.594], [-0.001, 4.569, 7.592], [-10.897, 3.124, 7.6], [-6.554, 3.068, 7.64], [-15.239, 3.067, 7.641], [-2.181, 3.038, 7.648], [-8.698, 4.646, 7.662], [-13.096, 4.646, 7.663], [-4.418, 6.12, 9.717], [-17.382, 6.12, 9.715], [-10.898, 1.47, 9.702], [-2.183, 1.448, 9.815], [-6.516, 1.594, 9.888], [-15.282, 1.592, 9.889], [-8.686, 6.107, 9.923], [-13.109, 6.108, 9.926], [-10.892, 2.667, 12.026], [-16.53, 4.992, 12.074], [-5.281, 4.993, 12.078], [-12.708, 4.876, 12.358], [-9.09, 4.877, 12.352], [-2.186, 2.143, 12.406], [-5.745, 2.299, 12.411], [-16.056, 2.303, 12.41], [-2.186, 5.122, 13.092], [-10.898, 0.51, 13.475], [-7.218, 0.436, 13.492], [-14.59, 0.434, 13.487], [-0.371, 0.647, 13.539], [-3.998, 0.646, 13.539], [-0.556, 3.448, 13.96], [-3.818, 3.448, 13.958], [-14.45, 3.425, 14.114], [-7.347, 3.429, 14.114], [-10.908, 3.373, 14.324], [-9.06, 1.651, 14.801], [-12.744, 1.646, 14.799], [-2.184, 1.574, 15.051], [-16.09, 1.678, 15.064], [-5.714, 1.677, 15.066], [-0.444, 5.379, 15.8], [-3.925, 5.382, 15.797], [-14.39, 5.377, 15.784], [-7.414, 5.377, 15.792], [-10.904, 5.385, 15.816], [-2.19, 3.581, 16.502], [-16.129, 3.635, 16.555], [-5.665, 3.634, 16.556], [-12.686, 3.534, 16.55], [-9.126, 3.535, 16.545], [-12.648, 0.458, 17.178], [-16.104, 0.437, 17.284], [-2.186, 0.422, 17.308], [-5.689, 0.438, 17.287], [-9.166, 0.459, 17.18], [-14.385, 2.353, 17.983], [-0.433, 2.363, 17.98], [-3.934, 2.362, 17.988], [-7.422, 2.355, 17.974], [-10.906, 2.377, 17.945], [-12.628, 4.712, 18.87], [-16.088, 4.695, 18.93], [-2.18, 4.667, 18.926], [-5.708, 4.696, 18.932], [-9.19, 4.712, 18.868], [-14.351, 0.44, 19.622], [-0.419, 0.439, 19.631], [-3.942, 0.437, 19.635], [-7.456, 0.439, 19.613], [-10.911, 0.46, 19.582], [-14.346, 3.513, 20.342], [-0.404, 3.51, 20.313], [-3.955, 3.519, 20.318], [-7.463, 3.514, 20.327], [-10.91, 3.523, 20.326], [-12.624, 1.626, 21.067], [-16.097, 1.615, 21.038], [-2.179, 1.61, 21.023], [-5.707, 1.616, 21.021], [-9.187, 1.628, 21.051], [-14.352, 5.432, 21.982], [-0.41, 5.418, 21.962], [-3.945, 5.434, 21.979], [-7.461, 5.426, 21.959], [-10.906, 5.438, 21.974], [-12.624, 3.537, 22.743], [-16.086, 3.528, 22.69], [-2.169, 3.531, 22.643], [-5.722, 3.532, 22.666], [-9.189, 3.542, 22.727], [-12.627, 0.45, 23.417], [-16.113, 0.45, 23.373], [-2.152, 0.451, 23.357], [-5.73, 0.456, 23.358], [-9.166, 0.455, 23.394], [-14.367, 2.341, 24.132], [-0.42, 2.357, 24.063], [-3.943, 2.34, 24.001], [-7.444, 2.363, 24.123], [-10.898, 2.361, 24.172], [-12.625, 4.718, 25.115], [-16.101, 4.674, 25.039], [-2.171, 4.689, 24.997], [-5.718, 4.689, 25.002], [-9.174, 4.691, 25.1], [-14.415, 0.436, 25.78], [-0.384, 0.456, 25.718], [-3.957, 0.441, 25.653], [-7.46, 0.469, 25.762], [-10.836, 0.46, 25.804]]}}, {"contact_face": "(010)", "contact_strains_percent": [0.6, -2.1], "area_angstrom2": 107.2, "formula": "Al25Ga24Ge41Pd49Sb48", "electron_barrier_eV": 0.55, "hole_barrier_eV": 0.3, "interface_energy_J_per_m2": 0.62, "rough_electron_barriers_at_the_semiconductors_upper_and_lower_faces_from_the_field_in_its_middle_eV": [0.61, 0.49], "k_mesh": [4, 2, 1], "largest_force_eV_per_angstrom": 0.056, "relaxation_settled": true, "thickest_mixed_layer_angstrom": 2.0, "contact_atoms": 90, "contact_atoms_over_3.6_angstrom_from_the_semiconductors": 53, "structure_from_the_learned_potential": {"lattice_angstrom": [[0.0, 6.152, 0.0], [-17.433, 0.0, 0.0], [-1.043, 1.972, 39.65]], "species": ["Ge", "Pd", "Ge", "Pd", "Ge", "Pd", "Pd", "Ge", "Pd", "Ge", "Pd", "Ge", "Pd", "Al", "Pd", "Pd", "Pd", "Ge", "Ge", "Pd", "Ge", "Pd", "Ge", "Ga", "Pd", "Sb", "Ga", "Ga", "Sb", "Sb", "Ga", "Sb", "Sb", "Sb", "Sb", "Al", "Al", "Al", "Al", "Sb", "Ga", "Sb", "Ga", "Sb", "Sb", "Ga", "Sb", "Ga", "Sb", "Al", "Sb", "Al", "Sb", "Al", "Sb", "Al", "Ga", "Sb", "Ga", "Sb", "Ga", "Sb", "Ga", "Sb", "Sb", "Al", "Sb", "Al", "Sb", "Al", "Sb", "Al", "Ga", "Sb", "Ga", "Sb", "Ga", "Sb", "Ga", "Sb", "Sb", "Al", "Sb", "Al", "Sb", "Al", "Sb", "Al", "Ga", "Sb", "Ga", "Sb", "Ga", "Sb", "Ga", "Sb", "Sb", "Al", "Sb", "Al", "Sb", "Sb", "Al", "Al", "Ga", "Sb", "Ga", "Ga", "Ga", "Sb", "Sb", "Sb", "Sb", "Al", "Sb", "Sb", "Al", "Sb", "Pd", "Pd", "Al", "Pd", "Al", "Ge", "Pd", "Pd", "Pd", "Pd", "Pd", "Ge", "Ge", "Ge", "Ge", "Pd", "Ge", "Ge", "Pd", "Pd", "Pd", "Pd", "Pd", "Pd", "Ge", "Ge", "Ge", "Pd", "Pd", "Pd", "Ge", "Ge", "Ge", "Pd", "Pd", "Pd", "Pd", "Pd", "Pd", "Ge", "Ge", "Ge", "Ge", "Ge", "Ge", "Pd", "Pd", "Pd", "Ge", "Ge", "Ge", "Pd", "Pd", "Pd", "Ge", "Ge", "Ge", "Pd", "Pd", "Pd", "Pd", "Pd", "Pd", "Ge", "Ge", "Ge", "Ge", "Ge", "Ge"], "cartesian_positions_angstrom": [[-13.761, 3.786, -15.936], [-3.293, 6.015, -15.951], [-8.069, 3.738, -15.895], [-9.146, 6.136, -15.955], [-5.138, 1.572, -15.855], [-14.895, 6.092, -15.876], [-0.302, 5.368, -15.848], [-10.967, 1.687, -15.862], [-6.19, 5.361, -15.853], [-16.877, 1.606, -15.76], [-11.942, 5.437, -15.862], [-2.126, 3.72, -15.7], [-14.908, 2.316, -14.333], [-7.405, 0.686, -14.303], [-3.427, 2.335, -14.224], [-9.237, 2.403, -14.199], [-6.335, 3.018, -14.188], [-13.059, 0.746, -14.091], [-4.428, 4.661, -14.102], [-12.035, 3.147, -14.064], [-16.186, 4.864, -13.899], [-0.399, 3.011, -13.897], [-10.051, 4.804, -13.919], [-14.027, 4.202, -12.806], [-12.041, 5.525, -12.366], [-2.003, 1.522, -12.118], [-8.801, 6.117, -12.054], [-4.204, 6.067, -12.061], [-10.831, 1.747, -12.016], [-16.039, 1.94, -12.013], [-0.031, 5.824, -11.958], [-6.327, 1.539, -11.955], [-13.058, 4.754, -9.922], [-4.292, 4.566, -9.845], [-8.726, 4.627, -9.82], [-2.135, 2.989, -9.839], [-15.231, 3.191, -9.773], [-6.537, 3.115, -9.782], [-10.952, 3.143, -9.747], [-0.028, 4.612, -9.637], [-4.352, 6.102, -7.651], [-15.244, 1.564, -7.65], [-13.077, 0.02, -7.632], [-6.516, 1.527, -7.638], [-10.881, 1.533, -7.628], [-8.699, 6.15, -7.632], [-2.215, 1.537, -7.62], [-0.019, 0.077, -7.557], [-13.075, 4.62, -5.448], [-15.254, 3.076, -5.448], [-8.716, 4.62, -5.448], [-10.896, 3.076, -5.448], [-4.358, 4.62, -5.448], [-6.537, 3.076, -5.448], [0.0, 4.62, -5.448], [-2.179, 3.076, -5.448], [-13.075, 0.0, -3.269], [-15.254, 1.532, -3.269], [-8.716, 0.0, -3.269], [-10.896, 1.532, -3.269], [-4.358, 0.0, -3.269], [-6.537, 1.532, -3.269], [0.0, 0.0, -3.269], [-2.179, 1.532, -3.269], [-13.075, 4.62, -1.09], [-15.254, 3.076, -1.09], [-8.716, 4.62, -1.09], [-10.896, 3.076, -1.09], [-4.358, 4.62, -1.09], [-6.537, 3.076, -1.09], [0.0, 4.62, -1.09], [-2.179, 3.076, -1.09], [-13.075, 0.0, 1.09], [-15.254, 1.532, 1.09], [-8.716, 0.0, 1.09], [-10.896, 1.532, 1.09], [-4.358, 0.0, 1.09], [-6.537, 1.532, 1.09], [0.0, 0.0, 1.09], [-2.179, 1.532, 1.09], [-13.075, 4.62, 3.269], [-15.254, 3.076, 3.269], [-8.716, 4.62, 3.269], [-10.896, 3.076, 3.269], [-4.358, 4.62, 3.269], [-6.537, 3.076, 3.269], [0.0, 4.62, 3.269], [-2.179, 3.076, 3.269], [-13.075, 0.0, 5.448], [-15.254, 1.532, 5.448], [-8.716, 0.0, 5.448], [-10.896, 1.532, 5.448], [-4.358, 0.0, 5.448], [-6.537, 1.532, 5.448], [0.0, 0.0, 5.448], [-2.179, 1.532, 5.448], [-4.419, 4.538, 7.519], [-2.18, 3.107, 7.562], [-17.408, 4.588, 7.58], [-15.219, 3.116, 7.596], [-13.026, 4.634, 7.625], [-8.73, 4.579, 7.646], [-10.882, 3.018, 7.732], [-6.593, 2.973, 7.757], [-4.42, 0.081, 9.518], [-2.124, 1.448, 9.608], [-13.029, 0.219, 9.646], [-17.362, 6.135, 9.713], [-8.799, 0.039, 9.757], [-15.288, 1.635, 9.796], [-6.577, 1.514, 10.12], [-10.868, 1.694, 10.113], [-4.318, 4.292, 11.402], [-2.018, 2.877, 11.828], [-13.377, 4.98, 11.877], [-0.273, 4.979, 12.156], [-15.042, 2.743, 12.25], [-8.816, 5.289, 12.449], [-7.072, 1.269, 12.891], [-9.982, 1.735, 12.854], [-6.404, 3.639, 12.945], [-4.319, 2.103, 13.199], [-12.0, 3.094, 13.104], [-3.494, 5.85, 13.303], [-1.533, 1.064, 13.348], [-13.451, 1.1, 13.434], [-15.438, 5.099, 13.597], [-16.921, 2.849, 13.982], [-10.176, 4.2, 14.603], [-8.357, 2.469, 14.651], [-11.196, 0.498, 14.61], [-5.554, 0.584, 14.779], [-16.989, 0.47, 14.793], [-7.309, 4.975, 14.828], [-2.536, 2.69, 14.888], [-14.446, 2.827, 14.857], [-1.545, 4.973, 14.994], [-4.449, 4.33, 15.058], [-12.974, 4.904, 14.872], [-13.036, 1.2, 16.518], [-1.395, 1.201, 16.651], [-7.277, 1.169, 16.638], [-11.894, 3.564, 16.562], [-0.337, 3.625, 16.648], [-6.274, 3.571, 16.626], [-15.956, 1.941, 16.674], [-4.361, 1.923, 16.626], [-10.113, 1.878, 16.54], [-14.905, 5.64, 16.349], [-3.263, 5.744, 16.71], [-9.141, 5.616, 16.523], [-13.084, 4.982, 18.34], [-1.479, 5.02, 18.482], [-7.302, 4.996, 18.435], [-10.189, 4.263, 18.387], [-15.974, 4.308, 18.309], [-4.386, 4.261, 18.389], [-11.276, 0.524, 18.326], [-17.043, 0.516, 18.446], [-5.449, 0.512, 18.417], [-14.133, 2.592, 18.335], [-2.493, 2.617, 18.422], [-8.355, 2.594, 18.398], [-13.076, 1.191, 20.156], [-1.43, 1.2, 20.234], [-7.241, 1.192, 20.205], [-12.026, 3.587, 20.149], [-0.332, 3.596, 20.22], [-6.163, 3.595, 20.216], [-15.94, 1.949, 20.22], [-4.326, 1.933, 20.213], [-10.172, 1.924, 20.162], [-14.92, 5.651, 20.171], [-3.303, 5.665, 20.242], [-9.104, 5.698, 20.173], [-13.098, 5.016, 21.938], [-1.474, 4.983, 21.97], [-7.289, 4.994, 21.984], [-10.21, 4.286, 21.921], [-16.018, 4.288, 22.085], [-4.349, 4.28, 22.104], [-11.269, 0.519, 21.942], [-17.067, 0.521, 22.013], [-5.424, 0.482, 21.964], [-14.154, 2.607, 21.991], [-2.514, 2.579, 22.073], [-8.352, 2.608, 21.974]]}, "structure_relaxed_in_r2scan": {"lattice_angstrom": [[0.0, 6.152, 0.0], [-17.433, 0.0, 0.0], [-1.036, 1.984, 39.624]], "species": ["Ge", "Pd", "Ge", "Pd", "Ge", "Pd", "Pd", "Ge", "Pd", "Ge", "Pd", "Ge", "Pd", "Al", "Pd", "Pd", "Pd", "Ge", "Ge", "Pd", "Ge", "Pd", "Ge", "Ga", "Pd", "Sb", "Ga", "Ga", "Sb", "Sb", "Ga", "Sb", "Sb", "Sb", "Sb", "Al", "Al", "Al", "Al", "Sb", "Ga", "Sb", "Ga", "Sb", "Sb", "Ga", "Sb", "Ga", "Sb", "Al", "Sb", "Al", "Sb", "Al", "Sb", "Al", "Ga", "Sb", "Ga", "Sb", "Ga", "Sb", "Ga", "Sb", "Sb", "Al", "Sb", "Al", "Sb", "Al", "Sb", "Al", "Ga", "Sb", "Ga", "Sb", "Ga", "Sb", "Ga", "Sb", "Sb", "Al", "Sb", "Al", "Sb", "Al", "Sb", "Al", "Ga", "Sb", "Ga", "Sb", "Ga", "Sb", "Ga", "Sb", "Sb", "Al", "Sb", "Al", "Sb", "Sb", "Al", "Al", "Ga", "Sb", "Ga", "Ga", "Ga", "Sb", "Sb", "Sb", "Sb", "Al", "Sb", "Sb", "Al", "Sb", "Pd", "Pd", "Al", "Pd", "Al", "Ge", "Pd", "Pd", "Pd", "Pd", "Pd", "Ge", "Ge", "Ge", "Ge", "Pd", "Ge", "Ge", "Pd", "Pd", "Pd", "Pd", "Pd", "Pd", "Ge", "Ge", "Ge", "Pd", "Pd", "Pd", "Ge", "Ge", "Ge", "Pd", "Pd", "Pd", "Pd", "Pd", "Pd", "Ge", "Ge", "Ge", "Ge", "Ge", "Ge", "Pd", "Pd", "Pd", "Ge", "Ge", "Ge", "Pd", "Pd", "Pd", "Ge", "Ge", "Ge", "Pd", "Pd", "Pd", "Pd", "Pd", "Pd", "Ge", "Ge", "Ge", "Ge", "Ge", "Ge"], "cartesian_positions_angstrom": [[-13.746, 3.764, -15.943], [-3.318, 6.021, -15.907], [-8.098, 3.744, -15.889], [-9.178, 6.126, -15.951], [-5.128, 1.586, -15.841], [-14.902, 6.075, -15.858], [-0.338, 5.348, -15.772], [-10.991, 1.69, -15.865], [-6.221, 5.367, -15.832], [-16.858, 1.588, -15.765], [-11.939, 5.448, -15.82], [-2.187, 3.714, -15.671], [-14.903, 2.329, -14.314], [-7.465, 0.67, -14.289], [-3.431, 2.293, -14.142], [-9.26, 2.402, -14.192], [-6.371, 2.996, -14.183], [-13.074, 0.746, -14.072], [-4.469, 4.624, -14.09], [-12.031, 3.134, -14.044], [-16.144, 4.839, -13.899], [-0.406, 3.014, -13.869], [-10.057, 4.782, -13.901], [-13.993, 4.208, -12.82], [-12.007, 5.516, -12.336], [-1.934, 1.507, -12.094], [-8.831, 6.084, -12.05], [-4.203, 6.107, -12.135], [-10.83, 1.725, -12.001], [-16.05, 1.883, -12.028], [-0.051, 5.746, -11.96], [-6.343, 1.529, -11.949], [-13.055, 4.74, -9.913], [-4.26, 4.611, -9.879], [-8.708, 4.642, -9.794], [-2.129, 2.982, -9.828], [-15.237, 3.163, -9.782], [-6.505, 3.146, -9.794], [-10.929, 3.149, -9.744], [-0.021, 4.588, -9.618], [-4.344, 6.105, -7.653], [-15.233, 1.549, -7.644], [-13.071, 0.006, -7.635], [-6.501, 1.535, -7.651], [-10.883, 1.528, -7.626], [-8.69, 6.171, -7.622], [-2.209, 1.524, -7.61], [-0.01, 0.072, -7.56], [-13.075, 4.62, -5.448], [-15.254, 3.076, -5.448], [-8.716, 4.62, -5.448], [-10.896, 3.076, -5.448], [-4.358, 4.62, -5.448], [-6.537, 3.076, -5.448], [0.0, 4.62, -5.448], [-2.179, 3.076, -5.448], [-13.075, 0.0, -3.269], [-15.254, 1.532, -3.269], [-8.716, 0.0, -3.269], [-10.896, 1.532, -3.269], [-4.358, 0.0, -3.269], [-6.537, 1.532, -3.269], [0.0, 0.0, -3.269], [-2.179, 1.532, -3.269], [-13.075, 4.62, -1.09], [-15.254, 3.076, -1.09], [-8.716, 4.62, -1.09], [-10.896, 3.076, -1.09], [-4.358, 4.62, -1.09], [-6.537, 3.076, -1.09], [0.0, 4.62, -1.09], [-2.179, 3.076, -1.09], [-13.075, 0.0, 1.09], [-15.254, 1.532, 1.09], [-8.716, 0.0, 1.09], [-10.896, 1.532, 1.09], [-4.358, 0.0, 1.09], [-6.537, 1.532, 1.09], [0.0, 0.0, 1.09], [-2.179, 1.532, 1.09], [-13.075, 4.62, 3.269], [-15.254, 3.076, 3.269], [-8.716, 4.62, 3.269], [-10.896, 3.076, 3.269], [-4.358, 4.62, 3.269], [-6.537, 3.076, 3.269], [0.0, 4.62, 3.269], [-2.179, 3.076, 3.269], [-13.075, 0.0, 5.448], [-15.254, 1.532, 5.448], [-8.716, 0.0, 5.448], [-10.896, 1.532, 5.448], [-4.358, 0.0, 5.448], [-6.537, 1.532, 5.448], [0.0, 0.0, 5.448], [-2.179, 1.532, 5.448], [-4.408, 4.534, 7.524], [-2.164, 3.1, 7.573], [-17.404, 4.602, 7.587], [-15.218, 3.122, 7.596], [-13.023, 4.645, 7.625], [-8.729, 4.561, 7.62], [-10.886, 3.016, 7.721], [-6.587, 2.967, 7.749], [-4.431, 0.096, 9.507], [-2.119, 1.438, 9.626], [-13.012, 0.243, 9.632], [-17.35, 6.128, 9.738], [-8.802, 0.021, 9.72], [-15.271, 1.642, 9.797], [-6.606, 1.496, 10.093], [-10.838, 1.7, 10.099], [-4.295, 4.278, 11.402], [-2.014, 2.855, 11.858], [-13.325, 5.008, 11.859], [-0.294, 4.973, 12.185], [-14.973, 2.761, 12.228], [-8.877, 5.404, 12.505], [-7.046, 1.284, 12.848], [-10.005, 1.756, 12.883], [-6.348, 3.623, 13.007], [-4.288, 2.101, 13.221], [-12.028, 3.107, 13.137], [-3.502, 5.854, 13.316], [-1.526, 1.055, 13.379], [-13.485, 1.106, 13.454], [-15.43, 5.133, 13.533], [-16.883, 2.83, 13.894], [-10.19, 4.175, 14.636], [-8.346, 2.469, 14.639], [-11.218, 0.498, 14.64], [-5.584, 0.604, 14.795], [-16.98, 0.464, 14.822], [-7.301, 4.983, 14.792], [-2.514, 2.698, 14.93], [-14.441, 2.859, 14.877], [-1.542, 4.97, 15.001], [-4.456, 4.34, 15.066], [-13.0, 4.921, 14.896], [-13.077, 1.218, 16.511], [-1.407, 1.199, 16.692], [-7.278, 1.177, 16.661], [-11.922, 3.564, 16.582], [-0.338, 3.629, 16.646], [-6.276, 3.571, 16.624], [-15.982, 1.95, 16.666], [-4.351, 1.917, 16.632], [-10.135, 1.875, 16.534], [-14.93, 5.665, 16.398], [-3.263, 5.735, 16.73], [-9.12, 5.626, 16.517], [-13.11, 4.992, 18.34], [-1.481, 4.995, 18.5], [-7.306, 4.977, 18.464], [-10.198, 4.285, 18.365], [-15.995, 4.328, 18.341], [-4.412, 4.273, 18.404], [-11.288, 0.52, 18.307], [-17.062, 0.528, 18.453], [-5.46, 0.518, 18.424], [-14.16, 2.606, 18.327], [-2.521, 2.622, 18.428], [-8.371, 2.607, 18.384], [-13.058, 1.21, 20.118], [-1.433, 1.226, 20.231], [-7.244, 1.214, 20.194], [-12.004, 3.586, 20.117], [-0.314, 3.603, 20.232], [-6.144, 3.591, 20.233], [-15.945, 1.922, 20.226], [-4.318, 1.916, 20.225], [-10.153, 1.919, 20.131], [-14.915, 5.673, 20.171], [-3.283, 5.669, 20.242], [-9.105, 5.693, 20.167], [-13.105, 5.003, 21.879], [-1.482, 4.984, 21.967], [-7.291, 4.982, 21.986], [-10.226, 4.301, 21.91], [-16.018, 4.285, 22.057], [-4.342, 4.283, 22.089], [-11.286, 0.529, 21.922], [-17.086, 0.523, 22.019], [-5.43, 0.483, 21.974], [-14.155, 2.598, 21.988], [-2.51, 2.582, 22.106], [-8.38, 2.605, 21.973]]}}, {"contact_face": "(110)", "contact_strains_percent": [-2.1, -3.6], "area_angstrom2": 80.4, "formula": "Al22Ga18Ge34Pd41Sb38", "electron_barrier_eV": 0.53, "hole_barrier_eV": 0.32, "interface_energy_J_per_m2": 0.44, "rough_electron_barriers_at_the_semiconductors_upper_and_lower_faces_from_the_field_in_its_middle_eV": [0.59, 0.47], "k_mesh": [4, 2, 1], "largest_force_eV_per_angstrom": 0.066, "relaxation_settled": true, "thickest_mixed_layer_angstrom": 0.7, "contact_atoms": 75, "contact_atoms_over_3.6_angstrom_from_the_semiconductors": 48, "structure_from_the_learned_potential": {"lattice_angstrom": [[0.0, 6.152, 0.0], [-13.075, 0.0, 0.0], [-3.884, -1.109, 42.367]], "species": ["Pd", "Pd", "Pd", "Pd", "Ge", "Ge", "Ge", "Ge", "Pd", "Pd", "Pd", "Pd", "Ge", "Ge", "Ge", "Pd", "Pd", "Pd", "Pd", "Al", "Al", "Al", "Sb", "Al", "Sb", "Sb", "Sb", "Ga", "Sb", "Sb", "Ga", "Ga", "Al", "Sb", "Al", "Sb", "Al", "Sb", "Sb", "Sb", "Ga", "Ga", "Sb", "Ga", "Sb", "Al", "Sb", "Al", "Sb", "Al", "Ga", "Sb", "Ga", "Sb", "Ga", "Sb", "Sb", "Al", "Sb", "Al", "Sb", "Al", "Ga", "Sb", "Ga", "Sb", "Ga", "Sb", "Sb", "Al", "Sb", "Al", "Sb", "Al", "Ga", "Sb", "Ga", "Sb", "Ga", "Sb", "Sb", "Al", "Al", "Sb", "Al", "Sb", "Ga", "Sb", "Sb", "Ga", "Sb", "Ga", "Pd", "Sb", "Sb", "Al", "Al", "Al", "Pd", "Pd", "Pd", "Pd", "Ge", "Ge", "Ge", "Pd", "Pd", "Pd", "Pd", "Ge", "Ge", "Ge", "Ge", "Pd", "Pd", "Pd", "Pd", "Ge", "Ge", "Ge", "Ge", "Pd", "Pd", "Pd", "Pd", "Ge", "Ge", "Ge", "Ge", "Pd", "Pd", "Pd", "Pd", "Ge", "Ge", "Ge", "Ge", "Pd", "Pd", "Pd", "Pd", "Ge", "Ge", "Ge", "Ge", "Pd", "Pd", "Pd", "Pd", "Ge", "Ge", "Ge", "Ge"], "cartesian_positions_angstrom": [[-11.193, 3.442, -18.908], [-4.642, 3.438, -18.735], [-1.443, 0.3, -18.675], [-7.913, 0.342, -18.711], [-8.734, 4.011, -18.175], [-2.292, 4.121, -18.025], [-12.742, 5.033, -17.684], [-6.13, 5.087, -17.642], [-10.32, 5.714, -17.38], [-0.472, 2.675, -17.215], [-3.831, 5.825, -17.036], [-6.884, 2.707, -17.116], [-11.087, 1.996, -16.879], [-4.378, 2.065, -16.465], [-8.514, 0.974, -16.254], [-12.59, 0.464, -15.713], [-2.644, 3.607, -15.589], [-9.34, 3.253, -15.645], [-6.153, 0.492, -15.586], [-10.817, 5.104, -14.97], [-1.232, 1.896, -14.731], [-6.62, 2.93, -14.557], [-4.601, 4.814, -14.352], [-11.485, 2.468, -14.3], [-8.194, 5.242, -14.154], [-0.349, 4.623, -14.077], [-2.129, 1.51, -12.14], [-4.377, 0.073, -12.077], [-6.502, 1.747, -12.058], [-10.981, 1.456, -11.896], [-8.643, 0.211, -11.774], [-0.084, 6.011, -11.775], [-2.215, 3.05, -9.907], [-4.328, 4.686, -9.865], [-6.484, 3.152, -9.805], [-8.702, 4.62, -9.787], [-10.895, 3.077, -9.787], [-0.026, 4.523, -9.65], [-2.203, 1.564, -7.668], [-6.52, 1.556, -7.654], [-4.346, 6.152, -7.632], [-8.7, 6.162, -7.61], [-10.88, 1.53, -7.619], [-0.023, 0.038, -7.582], [-8.716, 4.62, -5.448], [-10.896, 3.076, -5.448], [-4.358, 4.62, -5.448], [-6.537, 3.076, -5.448], [0.0, 4.62, -5.448], [-2.179, 3.076, -5.448], [-8.716, 0.0, -3.269], [-10.896, 1.532, -3.269], [-4.358, 0.0, -3.269], [-6.537, 1.532, -3.269], [0.0, 0.0, -3.269], [-2.179, 1.532, -3.269], [-8.716, 4.62, -1.09], [-10.896, 3.076, -1.09], [-4.358, 4.62, -1.09], [-6.537, 3.076, -1.09], [0.0, 4.62, -1.09], [-2.179, 3.076, -1.09], [-8.716, 0.0, 1.09], [-10.896, 1.532, 1.09], [-4.358, 0.0, 1.09], [-6.537, 1.532, 1.09], [0.0, 0.0, 1.09], [-2.179, 1.532, 1.09], [-8.716, 4.62, 3.269], [-10.896, 3.076, 3.269], [-4.358, 4.62, 3.269], [-6.537, 3.076, 3.269], [0.0, 4.62, 3.269], [-2.179, 3.076, 3.269], [-8.716, 0.0, 5.448], [-10.896, 1.532, 5.448], [-4.358, 0.0, 5.448], [-6.537, 1.532, 5.448], [0.0, 0.0, 5.448], [-2.179, 1.532, 5.448], [-13.054, 4.509, 7.503], [-2.242, 3.125, 7.573], [-10.799, 3.076, 7.631], [-4.4, 4.657, 7.644], [-6.552, 3.037, 7.672], [-8.676, 4.655, 7.713], [-0.113, 0.109, 9.406], [-2.18, 1.675, 9.79], [-10.927, 1.461, 9.771], [-4.324, 6.15, 9.9], [-6.619, 1.458, 9.885], [-8.772, 5.828, 10.232], [-8.988, 2.369, 11.37], [-4.16, 4.262, 11.874], [-12.883, 5.401, 11.861], [-6.739, 3.383, 11.865], [-0.952, 2.756, 11.971], [-10.812, 3.808, 12.125], [-11.852, 1.626, 12.589], [-8.564, 4.845, 12.581], [-5.113, 1.666, 12.796], [-1.916, 4.759, 13.214], [-2.785, 0.956, 13.364], [-9.442, 0.941, 13.287], [-6.69, 6.095, 13.632], [-7.595, 2.396, 14.139], [-10.974, 5.395, 14.2], [-4.379, 5.434, 14.371], [-1.061, 2.318, 14.439], [-11.754, 2.998, 14.696], [-5.202, 2.989, 14.894], [-9.115, 4.079, 15.15], [-2.602, 3.976, 15.446], [-9.919, 1.625, 15.766], [-3.393, 1.566, 15.944], [-6.725, 4.691, 15.849], [-0.196, 4.644, 15.864], [-0.971, 0.816, 16.392], [-7.532, 0.964, 16.32], [-4.917, 6.048, 16.891], [-11.406, 6.033, 16.712], [-5.743, 2.333, 17.416], [-12.237, 2.305, 17.3], [-2.503, 5.392, 17.546], [-9.032, 5.429, 17.377], [-3.366, 2.981, 18.055], [-9.847, 2.992, 17.91], [-0.638, 3.969, 18.335], [-7.236, 4.035, 18.407], [-1.514, 1.583, 18.914], [-8.046, 1.604, 18.952], [-11.34, 4.664, 18.924], [-4.855, 4.665, 19.052], [-12.157, 0.935, 19.436], [-5.678, 0.951, 19.592], [-3.039, 6.091, 20.01], [-9.538, 6.058, 19.944], [-3.836, 2.328, 20.604], [-10.357, 2.332, 20.482], [-0.618, 5.41, 20.431], [-7.168, 5.405, 20.595], [-1.418, 3.018, 21.017], [-7.986, 2.979, 21.126], [-11.865, 4.024, 21.477], [-5.369, 3.992, 21.588], [-12.676, 1.597, 21.978], [-6.193, 1.579, 22.167], [-9.491, 4.675, 22.118], [-2.938, 4.665, 22.12], [-10.314, 0.931, 22.654], [-3.843, 0.875, 22.7], [-1.087, 6.08, 22.933], [-7.696, 6.046, 23.218]]}, "structure_relaxed_in_r2scan": {"lattice_angstrom": [[0.0, 6.152, 0.0], [-13.075, 0.0, 0.0], [-3.914, -1.085, 42.326]], "species": ["Pd", "Pd", "Pd", "Pd", "Ge", "Ge", "Ge", "Ge", "Pd", "Pd", "Pd", "Pd", "Ge", "Ge", "Ge", "Pd", "Pd", "Pd", "Pd", "Al", "Al", "Al", "Sb", "Al", "Sb", "Sb", "Sb", "Ga", "Sb", "Sb", "Ga", "Ga", "Al", "Sb", "Al", "Sb", "Al", "Sb", "Sb", "Sb", "Ga", "Ga", "Sb", "Ga", "Sb", "Al", "Sb", "Al", "Sb", "Al", "Ga", "Sb", "Ga", "Sb", "Ga", "Sb", "Sb", "Al", "Sb", "Al", "Sb", "Al", "Ga", "Sb", "Ga", "Sb", "Ga", "Sb", "Sb", "Al", "Sb", "Al", "Sb", "Al", "Ga", "Sb", "Ga", "Sb", "Ga", "Sb", "Sb", "Al", "Al", "Sb", "Al", "Sb", "Ga", "Sb", "Sb", "Ga", "Sb", "Ga", "Pd", "Sb", "Sb", "Al", "Al", "Al", "Pd", "Pd", "Pd", "Pd", "Ge", "Ge", "Ge", "Pd", "Pd", "Pd", "Pd", "Ge", "Ge", "Ge", "Ge", "Pd", "Pd", "Pd", "Pd", "Ge", "Ge", "Ge", "Ge", "Pd", "Pd", "Pd", "Pd", "Ge", "Ge", "Ge", "Ge", "Pd", "Pd", "Pd", "Pd", "Ge", "Ge", "Ge", "Ge", "Pd", "Pd", "Pd", "Pd", "Ge", "Ge", "Ge", "Ge", "Pd", "Pd", "Pd", "Pd", "Ge", "Ge", "Ge", "Ge"], "cartesian_positions_angstrom": [[-11.142, 3.414, -18.819], [-4.637, 3.426, -18.738], [-1.41, 0.296, -18.68], [-7.898, 0.333, -18.704], [-8.708, 4.025, -18.174], [-2.289, 4.134, -18.03], [-12.757, 5.001, -17.662], [-6.082, 5.106, -17.67], [-10.323, 5.719, -17.38], [-0.496, 2.632, -17.226], [-3.787, 5.848, -17.008], [-6.859, 2.736, -17.094], [-11.115, 1.948, -16.847], [-4.36, 2.074, -16.486], [-8.492, 0.976, -16.265], [-12.614, 0.437, -15.687], [-2.619, 3.627, -15.581], [-9.377, 3.27, -15.691], [-6.152, 0.496, -15.596], [-10.829, 5.107, -14.963], [-1.274, 1.862, -14.75], [-6.59, 2.956, -14.563], [-4.581, 4.838, -14.37], [-11.498, 2.46, -14.302], [-8.189, 5.218, -14.163], [-0.367, 4.584, -14.065], [-2.122, 1.496, -12.13], [-4.376, 0.062, -12.083], [-6.505, 1.734, -12.073], [-10.995, 1.468, -11.883], [-8.664, 0.209, -11.793], [-0.074, 6.007, -11.779], [-2.202, 3.051, -9.905], [-4.33, 4.687, -9.87], [-6.493, 3.15, -9.816], [-8.704, 4.637, -9.785], [-10.889, 3.084, -9.769], [-0.018, 4.538, -9.649], [-2.203, 1.553, -7.665], [-6.518, 1.548, -7.656], [-4.346, 6.146, -7.634], [-8.699, 6.166, -7.607], [-10.882, 1.521, -7.612], [-0.022, 0.034, -7.581], [-8.716, 4.62, -5.448], [-10.896, 3.076, -5.448], [-4.358, 4.62, -5.448], [-6.537, 3.076, -5.448], [0.0, 4.62, -5.448], [-2.179, 3.076, -5.448], [-8.716, 0.0, -3.269], [-10.896, 1.532, -3.269], [-4.358, 0.0, -3.269], [-6.537, 1.532, -3.269], [0.0, 0.0, -3.269], [-2.179, 1.532, -3.269], [-8.716, 4.62, -1.09], [-10.896, 3.076, -1.09], [-4.358, 4.62, -1.09], [-6.537, 3.076, -1.09], [0.0, 4.62, -1.09], [-2.179, 3.076, -1.09], [-8.716, 0.0, 1.09], [-10.896, 1.532, 1.09], [-4.358, 0.0, 1.09], [-6.537, 1.532, 1.09], [0.0, 0.0, 1.09], [-2.179, 1.532, 1.09], [-8.716, 4.62, 3.269], [-10.896, 3.076, 3.269], [-4.358, 4.62, 3.269], [-6.537, 3.076, 3.269], [0.0, 4.62, 3.269], [-2.179, 3.076, 3.269], [-8.716, 0.0, 5.448], [-10.896, 1.532, 5.448], [-4.358, 0.0, 5.448], [-6.537, 1.532, 5.448], [0.0, 0.0, 5.448], [-2.179, 1.532, 5.448], [-13.038, 4.512, 7.506], [-2.23, 3.119, 7.583], [-10.772, 3.091, 7.628], [-4.381, 4.665, 7.653], [-6.53, 3.038, 7.677], [-8.652, 4.675, 7.718], [-0.087, 0.108, 9.421], [-2.168, 1.656, 9.809], [-10.897, 1.459, 9.746], [-4.323, 6.125, 9.933], [-6.589, 1.459, 9.906], [-8.746, 5.83, 10.223], [-8.992, 2.343, 11.379], [-4.118, 4.166, 11.882], [-12.864, 5.411, 11.873], [-6.75, 3.377, 11.904], [-0.915, 2.771, 11.975], [-10.819, 3.778, 12.117], [-11.848, 1.613, 12.652], [-8.592, 4.835, 12.573], [-5.121, 1.665, 12.834], [-1.889, 4.755, 13.21], [-2.764, 0.942, 13.318], [-9.438, 0.939, 13.322], [-6.707, 6.077, 13.66], [-7.619, 2.394, 14.181], [-10.983, 5.387, 14.177], [-4.367, 5.43, 14.339], [-1.051, 2.313, 14.423], [-11.757, 3.013, 14.722], [-5.234, 3.001, 14.913], [-9.117, 4.094, 15.148], [-2.603, 3.964, 15.422], [-9.945, 1.635, 15.796], [-3.415, 1.569, 15.888], [-6.709, 4.7, 15.889], [-0.209, 4.652, 15.842], [-0.983, 0.823, 16.378], [-7.546, 0.956, 16.33], [-4.916, 6.073, 16.869], [-11.439, 6.042, 16.72], [-5.755, 2.334, 17.433], [-12.259, 2.316, 17.331], [-2.518, 5.402, 17.516], [-9.068, 5.418, 17.363], [-3.357, 2.989, 18.001], [-9.884, 3.007, 17.918], [-0.651, 3.991, 18.332], [-7.263, 4.039, 18.418], [-1.517, 1.578, 18.902], [-8.088, 1.609, 18.906], [-11.349, 4.676, 18.957], [-4.874, 4.687, 18.987], [-12.173, 0.925, 19.429], [-5.72, 0.948, 19.583], [-3.041, 6.072, 19.993], [-9.531, 6.057, 19.925], [-3.874, 2.346, 20.493], [-10.374, 2.315, 20.47], [-0.624, 5.407, 20.444], [-7.163, 5.402, 20.592], [-1.465, 3.003, 21.02], [-7.994, 2.975, 21.093], [-11.864, 4.022, 21.467], [-5.356, 4.0, 21.56], [-12.684, 1.616, 21.961], [-6.194, 1.6, 22.149], [-9.492, 4.681, 22.086], [-2.945, 4.647, 22.13], [-10.324, 0.933, 22.618], [-3.834, 0.905, 22.629], [-1.106, 6.102, 22.896], [-7.694, 6.068, 23.193]]}}], "notes_on_the_results": {"notes": ["in 1 of its 4 cells the two crystals have mixed, so the interface isn't abrupt: the barrier there is that of the mixed layer found, and not of the contact's own crystal and face, and the interface energy includes the heat of that reaction, as far as this thin cell and short search let it go", "the search could add or remove atoms at the chemical potentials given, as if from a reservoir, and the interface energy includes what that gained; had the two crystals been their only source, with pure elements left over or the alloy's proportions shifted, the same cells would give 0.84 J/m², or less if those elements reacted in turn"]}, "run_times": ["structure search with the learned potential PET-MAD, 6 runs (140 to 218 atoms): 810 to 1,330 s each on 16 vCPUs (AMD EPYC).", "r²SCAN relaxation in our DFT code, 3 runs (187 to 218 atoms): 327 to 922 s each on 60 vCPUs (Intel Xeon).", "r²SCAN single point in our DFT code (218 atoms): 941 s on 60 vCPUs (Intel Xeon).", "r²SCAN single point in our DFT code, 2 runs (187 to 217 atoms): 255 to 264 s each on 60 vCPUs (Intel Xeon).", "r²SCAN relaxation in our DFT code (153 atoms): 250 s on 16 vCPUs (AMD EPYC).", "r²SCAN single point in our DFT code (153 atoms): 405 s on 16 vCPUs (Intel Xeon)."]}